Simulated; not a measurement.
{"formula": "Cs2VTe2Se", "space_group": "C2/m", "property": "band gap", "method": {"name": "HSE06, without phonons or spin–orbit coupling, but for the values that name the coupling", "program": "dft", "known_error": "In our tests on 44 magnetic insulators of 3d metals, HSE06 missed the measured gap, mostly an edge of absorption, by 0.7 eV on average, and was usually too wide."}, "notes": ["Whether the gap is direct is judged in the zone of the magnetic cell, which is twice as large as the crystal's primitive cell and folds its bands.", "HSE06 can open a false gap in a magnetic chalcogenide, pnictide or intermetallic compound of V, Cr, Fe, Co or Ni that is really a metal, or make a real gap far too wide: in one of our tests three times the measured one.", "That is with the moments along c, and is only an estimate, since a magnet's band edges may be other states in the two methods.", "The remaining notes are on the crystal's structure and ground state.", "r²SCAN+rVV10 can choose the wrong magnetic order, or give one to a crystal that really has none."], "values": {"band_gap_eV": 1.76, "gap_type": "direct", "least_direct_gap_eV": 1.76, "band_gap_with_spin_orbit_eV": 1.75, "sizes_of_the_largest_moments_within_atomic_spheres_μB": {"V": 0.87}}, "structure": {"cell": {"a": 14.881, "b": 7.696, "c": 10.799, "beta": 126.4}, "sites": [["Cs", "4i", 0.0844, 0, 0.3458], ["Cs", "4i", 0.2773, 0, 0.1732], ["V", "4i", 0.4037, 0, 0.846], ["Te", "4i", 0.2083, 0, 0.7688], ["Te", "4i", 0.4047, 0, 0.6156], ["Se", "4g", 0, 0.2536, 0]], "relaxed_in": "r²SCAN+rVV10", "starting_structure": "a calculated one from the Open Quantum Materials Database"}, "ground_state": {"method": "r²SCAN+rVV10", "program": "dft", "energy_above_hull_meV_per_atom": 37, "band_gap_eV": 0.8, "band_gap_with_spin_orbit_eV": 0.8, "magnetic_order": "antiferromagnetic"}, "notes_on_the_results": {"notes": ["The gap with spin–orbit coupling is HSE06's, less the 0.01 eV that the coupling takes from the gap in r²SCAN+rVV10 on this structure."]}, "run_times": {"this_property": ["HSE06 single point with band energies (24 atoms, 6 k-points, bands at 1 k-point, spin-polarised): 18 min on 32 vCPUs (AMD EPYC)."]}}